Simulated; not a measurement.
{"formula": "ZrCuSn", "space_group": "Pnma", "property": "plasma frequency and Fermi velocity", "method": {"name": "r²SCAN", "program": "The DFT code and BoltzTraP2 26.3.1", "known_error": "In our tests on 28 metals, its plasma frequencies missed the measured ones by 13% in the median and were mostly too high, most of all in the magnets Fe and FeSn, at 1.7 and 2.6 times the measured."}, "notes": ["BoltzTraP2 interpolated the bands from 168 irreducible k-points. The sums over the Fermi surface are at 300 K, without spin–orbit coupling. The plasma frequency is Drude's, unscreened. All electrons are taken to have one mean free path λ, which isn't calculated. Correlations that make electrons heavier are left out."], "caution": "The crystal's structure or ground state is in some doubt; see the notes after the results.", "structure": {"cell": {"a": 6.693, "b": 4.332, "c": 7.711}, "sites": [["Zr", "4c", 0.0006, 0.25, 0.2129], ["Cu", "4c", 0.3065, 0.25, 0.9129], ["Sn", "4c", 0.2191, 0.25, 0.5871]], "relaxed_in": "r²SCAN", "starting_structure": "a calculated one from the Materials Project"}, "values": {"plasma_frequency_eV": 3.17, "rms_fermi_velocity_1e5_m_per_s": 4.33, "resistivity_times_mean_free_path_1e-16_ohm_m2": 22.4, "lowest_plasma_frequency_eV": 2.55, "highest_plasma_frequency_eV": 3.98, "resistivity_times_mean_free_path_along_best_axis_1e-16_ohm_m2": 15.2, "resistivity_times_mean_free_path_along_worst_axis_1e-16_ohm_m2": 29.4}, "ground_state": {"method": "r²SCAN", "program": "dft", "energy_above_hull_meV_per_atom": 0, "magnetic_order": "none"}, "notes_on_the_results": {"notes": ["The plasma frequency is 3.98 eV along a, 2.80 along c and 2.55 along b, with a root mean square of 3.17.", "The resistivity times λ is 15.2 × 10⁻¹⁶ Ω m² along a, 29.3 along c and 29.4 along b, with a harmonic mean of 22.4.", "The remaining notes are on the crystal's structure and ground state.", "Learned potentials relaxed some other structures of this formula and put them higher, and DFT didn't calculate them, so one may still be lower."]}, "run_times": {"this_property": ["r²SCAN single point with band energies, 2 runs (12 atoms, 210 k-points): 18 s (bands at 69 k-points) and 23 s (bands at 168 k-points) on 4 vCPUs (AMD EPYC 9R45).", "r²SCAN single point with band energies (12 atoms, 210 k-points, bands at 320 k-points): 17 s on 16 vCPUs (AMD EPYC).", "BoltzTraP2, band interpolation and Boltzmann transport, 2 runs (12 atoms, 7 bands): 4 s (69 irreducible k-points) and 4 s (168 irreducible k-points) on 4 vCPUs (Intel Xeon).", "Together these used 7.8 vCPU-minutes."]}}